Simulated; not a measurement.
{"formula": "TaMnRuGe", "space_group": "F-43m", "property": "band gap", "method": {"name": "HSE06, without phonons or spin–orbit coupling, but for the values that name the coupling", "program": "dft", "known_error": "In our tests on eight compounds of Cr, Fe, Co or Ni without moments, HSE06's gap was always wider than the measured one, by 0.5 to 2.3 eV, about as much as it lay above plain r²SCAN's."}, "notes": ["In our tests on eight semiconductors of Ru or Ir, HSE06's gaps were 0.3 eV wider than measured on average, and r²SCAN's were the nearer in six.", "The change that spin–orbit coupling makes to the gap is from HSE06 made self-consistent with it."], "structure": {"cell": {"a": 6.038}, "sites": [["Ta", "4a", 0, 0, 0], ["Mn", "4c", 0.25, 0.25, 0.25], ["Ru", "4d", 0.75, 0.75, 0.75], ["Ge", "4b", 0.5, 0.5, 0.5]], "relaxed_in": "r²SCAN", "starting_structure": "a calculated one from the Open Quantum Materials Database"}, "values": {"band_gap_eV": 0.63, "gap_type": "indirect", "valence_top_at": "Γ", "conduction_bottom_at": "X", "least_direct_gap_eV": 1.44, "least_direct_gap_at": "X", "band_gap_with_spin_orbit_eV": 0.56, "least_direct_gap_with_spin_orbit_eV": 1.4}, "ground_state": {"method": "r²SCAN", "program": "dft", "energy_above_hull_meV_per_atom": 96, "band_gap_eV": 0.05, "band_gap_with_spin_orbit_eV": 0.0, "magnetic_order": "none"}, "run_times": {"this_property": ["HSE06 single point with band energies (4 atoms, 7×7×7 k-mesh, bands at 2 k-points): 17 s on 16 vCPUs (AMD EPYC).", "HSE06 single point (4 atoms, 4×4×4 k-mesh): 7 s on 16 vCPUs (AMD EPYC).", "HSE06+SOC single point (4 atoms, 4×4×4 k-mesh): 30 s on 16 vCPUs (AMD EPYC).", "Together these used 14 vCPU-minutes."]}}